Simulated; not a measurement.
{"formula": "Fe2CoSn", "space_group": "F-43m", "property": "relaxed structure and formation energy", "method": {"name": "r²SCAN", "program": "dft", "known_error": "On magnetic metals in our tests, it missed measured formation enthalpies by 0.08 eV per atom and volumes by 2% on average. Its competing phases and elements may have used one too. Put on one zero, their energies agreed within 0.13 meV per atom in nine of ten, but about one magnetic run in fifty ended in another state."}, "notes": ["A learned potential took the relaxation's first steps, and DFT finished it. No distortion of lower symmetry was looked for, except any that an order of spins or orbitals brings, so the crystal may be unstable against one.", "The values with spin–orbit coupling rest on a further run, with no atom moved and the spins started along c. All the others leave it out.", "The hull is built from a list of measured and predicted phases of these elements, in the same method. Most of those were relaxed by a learned potential and then loosely by DFT, which in a few left the potential's cell as it was.", "In our tests the cohesive energies of 22 transition metals missed by 0.4 eV per atom on average, and a compound carries its elements' errors in proportion.", "The states at the Fermi level are averaged over about 0.1 eV.", "A label such as Fe1 counts that element's sites, in the structure's order.", "Our list of phases has no other structure of this formula, so none was compared.", "r²SCAN puts the magnetic metals Cr, Fe and Co too low in energy beside many of their compounds, so one that has been made can seem unstable, most of all where that element is among its competing phases. In our tests, the formation energies of CoSb, Co₂P, Zr₂Co, HfCo₂, FeGe, FeSi and Cr₃Si lay about 0.1 to 0.2 eV per atom above measured ones, but those of Pt's alloys with Cr or Fe (CrPt₃, FePt, FePt₃ and Fe₃Pt) lay about as far below. r²SCAN puts grey tin, the reference for Sn, about 0.1 eV per atom too far below white tin, the metal (against the real difference in Mehl et al., arXiv:2010.07168). So a metal's formation energy can be about 0.1 eV too high for each Sn atom, as our fit to measured intermetallics also finds, with a wide scatter. That changes its energy above the hull only where elemental Sn is a competing phase.", "r²SCAN can give a metal moments that are too large, or that the real one lacks, and can choose the wrong order."], "structure": {"cell": {"a": 5.972}, "sites": [["Fe", "4a", 0, 0, 0], ["Fe", "4c", 0.25, 0.25, 0.25], ["Co", "4b", 0.5, 0.5, 0.5], ["Sn", "4d", 0.75, 0.75, 0.75]], "relaxed_in": "r²SCAN", "before_relaxation": {"source": "a calculated one from the Open Quantum Materials Database", "space_group": "F-43m", "cell": {"a": 5.951}, "sites": [["Fe", "4a", 0, 0, 0], ["Fe", "4c", 0.25, 0.25, 0.25], ["Co", "4b", 0.5, 0.5, 0.5], ["Sn", "4d", 0.75, 0.75, 0.75]]}}, "values": {"formation_energy_eV_per_atom": 0.07, "energy_above_hull_meV_per_atom": 194, "cohesive_energy_eV_per_atom": 4.26, "band_gap_eV": 0.0, "states_at_fermi_level_per_eV_per_atom": 0.91, "unenhanced_sommerfeld_coefficient_mJ_per_K2_per_mol_of_atoms": 2.14, "density_g_per_cm3": 9.03, "volume_Å3_per_atom": 13.31, "magnetic_order": "ferromagnetic", "kind_of_order_is_decided_in_this_method": true, "net_moment_μB_per_formula_unit": 6.36, "formation_energy_with_spin_orbit_eV_per_atom": 0.071, "band_gap_with_spin_orbit_eV": 0.0, "states_at_fermi_level_with_spin_orbit_per_eV_per_atom": 0.86, "dimensions_of_bonding": 3, "is_polar": false, "nearest_neighbours_Å": {"Fe–Co": 2.59, "Fe–Fe": 2.59, "Fe–Sn": 2.59}, "neighbours": {"Fe1": "4 Fe at 2.59 Å, 4 Sn at 2.59 Å and 6 Co at 2.99 Å", "Fe2": "4 Co at 2.59 Å, 4 Fe at 2.59 Å and 6 Sn at 2.99 Å", "Co": "10 Fe (4 at 2.59 and 6 at 2.99 Å) and 4 Sn at 2.59 Å", "Sn": "10 Fe (4 at 2.59 and 6 at 2.99 Å) and 4 Co at 2.59 Å"}, "lowest_mixture_of_other_formulas": [{"formula": "Fe5Co3", "space_group": "Im-3m", "share_of_atoms": 0.4, "formation_energy_eV_per_atom": -0.182, "structure_is_from": "the Materials Project"}, {"formula": "Fe5Co2", "space_group": "R-3m", "share_of_atoms": 0.35, "formation_energy_eV_per_atom": -0.146, "structure_is_from": "Alexandria"}, {"formula": "Sn", "share_of_atoms": 0.25}], "energy_above_that_mixture_meV_per_atom": 194}, "notes_on_the_results": {"notes": ["The formation energy is relative to ferromagnetic bcc Fe, ferromagnetic fcc Co (lower in r²SCAN than its usual form) and grey Sn.", "The relaxed crystal is itself among the listed phases, one built by analogy with a form of Fe₂CoSi."]}, "run_times": {"relaxation_and_ground_state": ["The learned potential PET-OMat, first guess at the structure, which DFT may not use (4 atoms): 8 s on 4 vCPUs (Intel Xeon).", "r²SCAN single point, 17 runs: from 4 s (4 atoms, 9×9×9 k-mesh, spin-polarised, light settings) to 65 s (16 atoms, 400 k-points, spin-polarised) on 4 vCPUs, summing to 4.1 min.", "r²SCAN relaxation, 3 runs (spin-polarised): from 9 s (4 atoms, 9×9×9 k-mesh, 5 steps) to 36 s (16 atoms, 200 k-points, 6 steps) on 16 vCPUs, summing to 55 s.", "r²SCAN relaxation, 3 runs (8 atoms, spin-polarised): from 20 s (392 k-points, 6 steps) to 43 s (392 k-points, 8 steps) on 4 vCPUs (Intel Xeon), summing to 1.8 min.", "r²SCAN single point, 4 runs (spin-polarised, light settings): from 33 s (4 atoms, 9×9×9 k-mesh) to 91 s (8 atoms, 432 k-points) on 4 vCPUs, summing to 3.5 min.", "r²SCAN single point with band energies (4 atoms, 16×16×16 k-mesh, bands at 145 k-points, spin-polarised): 20 s on 4 vCPUs (AMD EPYC 9R45).", "r²SCAN single point with density of states (4 atoms, 14×14×14 k-mesh, spin-polarised): 19 s on 4 vCPUs (Intel Xeon 6975P-C).", "r²SCAN+SOC single point with density of states (4 atoms, 14×14×14 k-mesh): 64 s on 16 vCPUs (AMD EPYC).", "Together these used 72 vCPU-minutes."]}}